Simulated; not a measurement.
{"formula": "Fe3O4", "space_group": "Imma", "property": "surface energy and work function", "of": {"face": "(0 1 1)", "terminations": ["Fe, with Fe at 0.60 Å and 4 O at 1.25 Å beneath it as cut", "Fe, with 4 O at 0.64 Å beneath it as cut"]}, "method": {"name": "r²SCAN on a slab", "program": "dft", "known_error": "In our r²SCAN tests on four faces of Fe and Ni, work functions were 0.25 to 1.0 eV too low, and Fe's mean surface energy matched measurement; other magnets' are untested."}, "notes": ["The slab was started in the crystal's magnetic order, and no other was tried at the face.", "The surface stress is rough: in our test on one face of a metal, it went from 0.8 to 1.9 N/m with the mesh and the thickness.", "The moments are sizes, for each element's outermost atoms, however deep those lie. Each is within a sphere whose radius is about 0.4 of its atom's shortest bond, so a change in that bond at the face changes the value by that alone.", "The cut breaks 16.6 Fe–O (1.87 to 2.08 Å) bonds per nm², for the two new faces together.", "The slab's two sides differ, so its energy and stress are their means, and any pair of numbers is in the order of the terminations.", "The slab's atoms weren't shaken in DFT, so any distortion that orders the orbitals at the face may have been missed. In our tests with a U on six faces whose ions have a choice of orbitals, shaking lowered two surface energies, by 12 and 23%.", "The slab is bare and stoichiometric. A learned potential (PET-OMat) chose its cut and starting positions, from which r²SCAN relaxed it, with its middle held. A reconstruction may have been missed, and no other thickness was tried.", "The remaining notes are on the crystal's structure and ground state.", "Without a U, r²SCAN can turn an insulating oxide or halide with moments into a metal.", "r²SCAN can give a metal moments that are too large, or that the real one lacks, and can choose the wrong order."], "caution": "Some of these results are doubtful; see the notes after them.", "structure": {"cell": {"a": 5.858, "b": 5.96, "c": 8.372}, "sites": [["Fe", "4a", 0, 0, 0], ["Fe", "4c", 0.25, 0.25, 0.25], ["Fe", "4e", 0, 0.25, 0.6255], ["O", "8h", 0, 0.0092, 0.2479], ["O", "8i", 0.238, 0.25, 1.0051]], "relaxed_in": "r²SCAN", "starting_structure": "a calculated one from the Materials Project", "slab": {"atoms": 42, "thickness_A": 14.6, "surface_cell": {"a": 5.91, "b": 5.91, "gamma": 59.4}}}, "values": {"mean_surface_energy_J_per_m2": 1.41, "work_function_eV": [3.57, 5.01], "mean_tensile_surface_stress_averaged_over_directions_N_per_m": -3.2, "outer_atoms_move_out_from_slab_middle_A": [{"Fe": -0.3}, {"Fe": -0.39}], "moment_within_spheres_of_topmost_atoms_μB": [{"Fe": 3.08}, {"Fe": 3.07}], "their_moment_within_spheres_in_the_crystal_μB": [{"Fe": 3.61}, {"Fe": 3.54}]}, "measured": ["Measured on Fe3O4 (magnetite, Fd-3m): work function 5.2 eV (approximate value).", "Measured on Fe3O4 (magnetite): work function 4.05 eV (single crystal, 4.2 K, photothreshold, cleaved natural crystal, below Verwey transition, photoemission threshold)."], "ground_state": {"method": "r²SCAN", "program": "dft", "energy_above_hull_meV_per_atom": 0, "magnetic_order": "ferrimagnetic"}, "notes_on_the_results": {"notes": ["In r²SCAN+U (U = 2.5 eV on Fe) the crystal has a gap of 0.46 eV. Here it's relaxed and cut without the U, since our slabs can't be started from the orbitals that it fills with one. The slab's d or f electrons may still have settled in other orbitals than the crystal's, which isn't checked directly.", "Another cut of this face gives 1.37 J/m²."]}, "run_times": {"this_property": ["The learned potential PET-OMat, first guess at the structure, which DFT may not use (14 atoms): 9 s on 4 vCPUs (AMD EPYC).", "The learned potential PET-OMat, screening and relaxations of candidate slabs, 3 runs (at most 96 atoms): from 2.5 min (1 face) to 4.3 min (12 faces) on 16 vCPUs, summing to 9.9 min.", "r²SCAN relaxation in a fixed cell, 6 runs (spin-polarised, cell with vacuum): from 25 min (42 atoms, 49 k-points, 6 steps) to 3.1 h (84 atoms, 28 k-points, 8 steps) on 16 vCPUs, summing to 9.8 h.", "r²SCAN single point, 8 runs (spin-polarised): from 3.0 min (14 atoms, 1,600 k-points) to 2.4 h (84 atoms, 49 k-points, cell with vacuum) on 16 vCPUs, summing to 3.8 h.", "r²SCAN single point, 4 runs (spin-polarised): from 4.3 min (28 atoms, 840 k-points) to 68 min (84 atoms, 60 k-points, cell with vacuum) on 32 vCPUs, summing to 96 min.", "Together these used 272 vCPU-hours.", "These runs were for 6 cuts of its faces together."]}}